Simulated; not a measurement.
{"formula": "Ba2LaCu2CoO7", "space_group": "Pmmm", "property": "relaxed structure and formation energy", "method": {"name": "r²SCAN+U (U = 2.3 eV on Co)", "program": "dft", "known_error": "On oxides and halides with a U in our tests, it missed measured formation enthalpies by 0.03 eV per atom and volumes by 1% on average. Its competing phases and elements may have used any of our builds. Put on one zero, their energies agreed within 0.13 meV per atom in nine of ten, but about one magnetic run in fifty ended in another state."}, "notes": ["A learned potential took the relaxation's first steps, and DFT finished it. No distortion of lower symmetry was looked for, except any that an order of spins or orbitals brings, so the crystal may be unstable against one.", "The hull is built from a list of measured and predicted phases of these elements, in the same method. Most of those were relaxed by a learned potential and then loosely by DFT, which in a few left the potential's cell as it was.", "The energies of the metals with a U, and of O₂, F₂ and Cl₂, each have a shift that is fitted to measured formation enthalpies.", "A label such as O1 counts that element's sites, in the structure's order.", "Our list of phases has no other structure of this formula, so none was compared.", "The relaxed crystal is itself among the listed phases, one from the Materials Project.", "r²SCAN binds monovalent Cu in oxides too weakly against divalent Cu and the metal, by about 0.1 eV for each Cu atom in our test against measurement. So it makes Cu₂O unstable against CuO and Cu, though the real one is stable.", "Its gap is called direct or indirect in the zone of the magnetic cell, which is twice as large as the crystal's primitive cell and folds its bands.", "r²SCAN+U can choose the wrong magnetic order, or give one to a crystal that really has none."], "caution": "Some of these results are doubtful; see the notes after them.", "structure": {"cell": {"a": 3.906, "b": 3.911, "c": 11.808}, "sites": [["Ba", "2q", 0, 0, 0.3171], ["La", "1a", 0, 0, 0], ["Cu", "2t", 0.5, 0.5, 0.1509], ["Co", "1h", 0.5, 0.5, 0.5], ["O", "1d", 0.5, 0, 0.5], ["O", "2r", 0, 0.5, 0.1351], ["O", "2s", 0.5, 0, 0.1335], ["O", "2t", 0.5, 0.5, 0.3477]], "relaxed_in": "r²SCAN+U (U = 2.3 eV on Co)", "before_relaxation": {"source": "a calculated one from the Materials Project", "space_group": "Pmmm", "cell": {"a": 3.933, "b": 3.961, "c": 12.007}, "sites": [["Ba", "2q", 0, 0, 0.3167], ["La", "1a", 0, 0, 0], ["Cu", "2t", 0.5, 0.5, 0.1463], ["Co", "1h", 0.5, 0.5, 0.5], ["O", "1d", 0.5, 0, 0.5], ["O", "2r", 0, 0.5, 0.1315], ["O", "2s", 0.5, 0, 0.1305], ["O", "2t", 0.5, 0.5, 0.3499]]}}, "values": {"formation_energy_eV_per_atom": -2.159, "energy_above_hull_meV_per_atom": 21, "band_gap_eV": 0.19, "gap_is_direct": false, "least_direct_gap_eV": 0.55, "density_g_per_cm3": 6.55, "volume_Å3_per_atom": 13.87, "magnetic_order": "antiferromagnetic", "kind_of_order_is_decided_in_this_method": true, "net_moment_μB_per_formula_unit": 0.0, "dimensions_of_bonding": 3, "is_polar": false, "nearest_neighbours_Å": {"Co–O": 1.8, "Cu–O": 1.96, "La–O": 2.51, "Ba–O": 2.79}, "neighbours": {"Ba": "10 O (4 at 2.79, 4 at 2.91 and 2 at 2.92 Å)", "La": "8 O (4 at 2.51 and 4 at 2.52 Å) [LaO₈ cube]", "Cu": "5 O (2 at 1.96, 2 at 1.97 and 1 at 2.32 Å) [CuO₅ square pyramid]", "Co": "4 O (2 at 1.80 and 2 at 1.96 Å) [CoO₄ square]", "O1": "2 Co at 1.96 Å (180° apart) and 4 Ba at 2.91 Å", "O2 and O3": "2 Cu at 1.96 to 1.97 Å (168 to 169° apart), 2 La at 2.51 to 2.52 Å and 2 Ba at 2.91 to 2.92 Å", "O4": "1 Co at 1.80 Å, 1 Cu at 2.32 Å (Co–O–Cu 180°) and 4 Ba at 2.79 Å"}, "shortest_distances_of_other_pairs_Å": {"La–Cu": 3.29, "Ba–Cu": 3.39, "Ba–Co": 3.51, "Cu–Cu": 3.56, "Ba–La": 3.74, "Ba–Ba": 3.91, "La–La": 3.91, "Co–Co": 3.91}, "lowest_mixture_of_other_formulas": [{"formula": "BaLaCoO4", "space_group": "P2_12_12_1", "share_of_atoms": 0.337, "formation_energy_eV_per_atom": -2.69, "structure_is_by_analogy": true}, {"formula": "Ba2LaCu4O8", "space_group": "Cmmm", "share_of_atoms": 0.288, "formation_energy_eV_per_atom": -1.953, "structure_is_by_analogy": true}, {"formula": "BaCuO2", "space_group": "Cmcm", "share_of_atoms": 0.192, "formation_energy_eV_per_atom": -1.938, "structure_is_from": "the Materials Project"}, {"formula": "Ba2LaCu3O6", "space_group": "P4/mmm", "share_of_atoms": 0.115, "formation_energy_eV_per_atom": -2.175, "structure_is_from": "the Materials Project"}, {"formula": "Co3O4", "space_group": "Fd-3m", "share_of_atoms": 0.067, "formation_energy_eV_per_atom": -1.309, "structure_is_from": "the Materials Project"}], "energy_above_that_mixture_meV_per_atom": 21}, "notes_on_the_results": {"notes": ["Through its 10 O, Ba shares faces with 4 Ba, 1 La and 4 Cu, edges with 1 Ba and 4 Co, and corners with 6 Ba and 4 La. Through its 8 O, La shares faces with 2 Ba, edges with 4 La and 8 Cu, and corners with 8 Ba. Through its 5 O, Cu shares faces with 4 Ba, edges with 4 La, and corners with 4 Cu (Cu–O–Cu 168 to 169°) and 1 Co. Through its 4 O, Co shares edges with 8 Ba, and corners with 2 Cu and 2 Co (Co–O–Co 180°).", "The formation energy is relative to bcc Ba, double hcp La, fcc Cu, Co's fitted energy and O₂'s fitted energy.", "Occupations of the d shells' natural orbitals, out of 1 for each spin, with U = 2.3 eV on Co: Co, majority 1.00 × 3, 0.96, 0.61 and minority 1.00, 0.93, 0.41, 0.16, 0.15.", "The electrons with a U may settle in several states, and this is the lowest that a search found in this cell. The orbitals with a U have less symmetry than the starting structure, and the atoms were free to follow.", "The crystal has moments on Cu, which has no U, and in our tests on such compounds so narrow a gap in r²SCAN+U was typically a seventh of HSE06's."]}, "run_times": {"relaxation_and_ground_state": ["The learned potential PET-OMat, first guess at the structure, which DFT may not use (13 atoms): 12 s on 4 vCPUs (AMD EPYC).", "r²SCAN+U single point, 5 runs: from 12 s (13 atoms, 50 k-points, spin-polarised) to 21 s (26 atoms, 18 k-points, spin-polarised, light settings) on 4 vCPUs (AMD EPYC), summing to 92 s.", "r²SCAN+U single point, 17 runs (spin-polarised, light settings): from 10 s (13 atoms, 144 k-points) to 19 s (26 atoms, 72 k-points) on 16 vCPUs, summing to 4.5 min.", "r²SCAN+U search for the lowest filling of the orbitals, 2 runs (spin-polarised, light settings): 23 s (26 atoms, 9 k-points) and 1.8 min (13 atoms, 12 k-points) on 4 vCPUs (AMD EPYC).", "r²SCAN+U relaxation, 7 runs (spin-polarised): from 21 s (13 atoms, 196 k-points, 6 steps) to 72 s (26 atoms, 120 k-points, 8 steps) on 16 vCPUs (AMD EPYC), summing to 4.5 min.", "r²SCAN+U single point with band energies, 2 runs (26 atoms, 100 k-points, spin-polarised): 31 s (bands at 27 k-points) and 52 s (bands at 115 k-points) on 16 vCPUs (AMD EPYC).", "Together these used 3.0 vCPU-hours."]}}